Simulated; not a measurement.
{"material": "Rh(001) on Ga₂O₃(100) (β-gallia structure)", "family": "metal films on oxides and halides", "design": {"metal": "Rh(001)", "substrate": "Ga2O3(100)"}, "interface": "Rh(001) on Ga₂O₃(100) (β-gallia structure)", "metal_structure": "fcc", "model": "A clean film on a clean face, at 0 K. It is strained to a common cell with at least six of its atoms to a layer, and never to a smaller one or a multiple of that, even where the two lattices match, so it usually meets the face at many different sites. The work of adhesion is the work to part them, or twice the metal's surface energy if that is less. The contact angle follows from it by the Young–Dupré equation.", "method": "r²SCAN+rVV10 with PAW at 450 eV, in the DFT code. The learned potential PET-MAD searched for the face's reconstruction and the film's placing, and DFT relaxed the lowest that it found, with the ceramic's lower half held and the film's outer layers rigid. There is no dipole correction. Each material's crystal and surface energy, and an insulator's band edges, were calculated once beforehand, and aren't among this design's timed runs.", "check_against_measurements": {"summary": "The work of adhesion was compared with published wetting, mostly read at second hand (Harding 1970, Ogino 1973, Li 1992, Gladkikh 2015, and others). Nearly all is of liquid drops, whose works were divided by 0.78, the median ratio of the liquids' measured tensions to the calculated surface energies. On 46 pairs, changes were 0.73 J/m² off, against 0.84 for predicting none, but changes of substrate alone were no better than predicting none, and Fe, Co and Ni on silica came out about 1 J/m² too low. So the least change is supported only for a change of metal. A single contact angle, fitted to all pairs, does better, at 0.60. Pairs that reacted in the laboratory were left out, though some are allowed here, such as Ti on MgO. The angle was not scored, and the height and the barrier are unchecked. Three pairs that were found later, on Y₂O₃ and BaTiO₃, were missed by 0.4 to 0.6 J/m², and leave those figures nearly as they are. Only 16 of the listed crystals were compared, so the rest are unchecked, as are films of Sb, Bi and compounds.", "properties": {"work of adhesion": {"bar": "missed, with an error in a change of 0.73 J/m² where at most 0.45 was allowed, and 73% of signs right where 80% were needed", "least_change_taken_as_resolved": "0.8 J/m²"}}, "failed": {"a work of adhesion's change between two substrates": "an error in a change of 0.68 J/m², against a bar of 0.45 and 0.60 for predicting no change"}}, "known_limit": "The work to part is the strained film's, while the metal's surface energy is the unstrained one. The contact angle, the cap on the work of adhesion and any interface energy therefore mix the two, and may be biased where the strain changes the film's area by over 5%, as it does in this cell. The size of that bias wasn't calculated.", "warnings": ["A barrier below about 1 eV may be no barrier at all, since r²SCAN's Fermi level stops near its own conduction edge, which lies up to 0.8 eV below HSE06's."], "work_of_adhesion_J_per_m2": 1.27, "work_to_part_J_per_m2": 1.27, "work_to_part_before_sides_relax_J_per_m2": 1.66, "work_to_part_by_PET_MAD_J_per_m2": 0.79, "contact_angle_degrees": 126, "metal_surface_energy_J_per_m2": 3.08, "ceramic_surface_energy_mean_of_both_faces_J_per_m2": 0.88, "first_layer_above_highest_ceramic_atom_angstrom": 2.17, "first_layer_to_nearest_ceramic_atom": {"Rh–O": {"least_angstrom": 2.2, "mean_angstrom": 2.47}, "Rh–Ga": {"least_angstrom": 2.46, "mean_angstrom": 2.95}}, "area_angstrom2": 70.3, "film_principal_strains": [0.0673, 0.0197], "angle_as_laid_between_film_shortest_in_plane_bond_and_face_shortest_repeat_degrees": 43.7, "k_mesh": [3, 3, 1], "electron_barrier_with_HSE06_edges_eV": 0.65, "ceramic_HSE06_gap_on_its_mesh_eV": 4.26, "barrier_range_over_the_middle_atoms_eV": 0.58, "barrier_definition": "The bulk's HSE06 conduction edge, lined up on the electrostatic potential at the slab's middle atoms, less the slab's r²SCAN+rVV10 Fermi level. The range is the span of those atoms' line-ups. That span is between single sites of a thin, relaxed slab, and isn't the mean's error. In 101 test designs the innermost atoms alone moved the mean by at most about 0.25 eV.", "bulk_HSE06_and_r2SCAN_edges_seconds_on_16_CPUs": 66, "structure_relaxed_by_PET_MAD": {"cell_angstrom": [[6.065, 5.794, 0.0], [-6.065, 5.794, 0.0], [0.0, 0.0, 28.763]], "elements": ["O", "O", "O", "O", "O", "O", "O", "O", "Ga", "Ga", "Ga", "Ga", "Ga", "Ga", "Ga", "Ga", "O", "O", "O", "O", "O", "O", "O", "O", "Ga", "Ga", "Ga", "Ga", "Ga", "Ga", "Ga", "Ga", "O", "O", "O", "O", "O", "O", "O", "O", "O", "O", "O", "O", "O", "O", "O", "O", "Ga", "Ga", "Ga", "Ga", "Ga", "Ga", "Ga", "Ga", "O", "O", "O", "O", "O", "O", "O", "O", "Ga", "Ga", "Ga", "Ga", "Ga", "Ga", "Ga", "Ga", "O", "O", "O", "O", "O", "O", "O", "O", "Rh", "Rh", "Rh", "Rh", "Rh", "Rh", "Rh", "Rh", "Rh", "Rh", "Rh", "Rh", "Rh", "Rh", "Rh", "Rh", "Rh", "Rh", "Rh", "Rh", "Rh", "Rh", "Rh", "Rh", "Rh", "Rh", "Rh", "Rh", "Rh", "Rh", "Rh", "Rh", "Rh", "Rh", "Rh", "Rh"], "positions_angstrom": [[3.031, 5.622, 5.5], [-0.001, 5.622, 5.5], [-0.001, 11.416, 5.5], [-3.034, 5.622, 5.5], [3.034, 3.113, 5.521], [0.002, 3.113, 5.521], [0.002, 8.907, 5.521], [-3.031, 3.113, 5.521], [4.548, 4.37, 5.765], [1.515, 4.37, 5.765], [-4.549, 4.37, 5.765], [-1.517, 4.37, 5.765], [-3.031, 7.26, 6.404], [0.001, 1.465, 6.404], [0.001, 7.26, 6.404], [3.033, 7.26, 6.404], [-1.515, 7.25, 7.475], [1.517, 1.456, 7.475], [1.517, 7.25, 7.475], [-1.515, 1.456, 7.475], [4.549, 4.403, 7.658], [1.517, 4.403, 7.658], [-4.548, 4.403, 7.658], [-1.515, 4.403, 7.658], [3.033, 4.366, 8.669], [0.001, 4.366, 8.669], [0.001, 10.16, 8.669], [-3.032, 4.366, 8.669], [-1.516, 7.35, 9.451], [1.516, 1.556, 9.451], [1.516, 7.35, 9.451], [-1.516, 1.556, 9.451], [-3.032, 8.558, 9.529], [0.0, 2.764, 9.529], [-0.0, 8.558, 9.529], [3.032, 8.558, 9.529], [-3.032, 5.952, 9.618], [-0.0, 0.158, 9.618], [-0.0, 5.952, 9.618], [3.032, 5.952, 9.618], [-1.506, 7.119, 11.477], [-4.551, 7.105, 11.471], [1.518, 7.143, 11.502], [4.538, 7.124, 11.48], [4.558, 4.524, 11.564], [1.514, 4.541, 11.562], [-4.548, 4.498, 11.594], [-1.528, 4.518, 11.571], [3.036, 5.741, 11.603], [-0.007, 5.739, 11.603], [0.005, 11.519, 11.606], [-3.039, 5.721, 11.606], [-1.481, 8.709, 12.424], [1.509, 2.918, 12.392], [1.521, 8.706, 12.509], [-1.548, 2.914, 12.441], [-3.025, 8.676, 13.421], [-0.009, 2.881, 13.448], [-0.009, 8.691, 13.572], [3.043, 8.69, 13.593], [-3.038, 5.797, 13.577], [0.002, 0.016, 13.576], [-0.012, 5.872, 13.565], [3.042, 5.885, 13.566], [-1.522, 5.819, 14.594], [-4.55, 5.819, 14.606], [1.515, 5.816, 14.57], [4.551, 5.813, 14.596], [3.007, 2.918, 15.322], [0.034, 2.92, 15.358], [-0.045, 8.696, 15.508], [-3.002, 2.906, 15.528], [-1.618, 10.028, 15.569], [1.527, 4.192, 15.425], [1.501, 10.038, 15.612], [-1.419, 4.243, 15.588], [-1.623, 7.387, 15.586], [1.531, 1.637, 15.512], [1.5, 7.362, 15.621], [-1.401, 1.575, 15.619], [-0.695, 16.321, 17.735], [1.401, 14.416, 17.739], [-2.548, 18.32, 17.774], [-2.674, 14.439, 17.976], [-0.709, 12.54, 17.746], [-4.638, 16.317, 17.749], [1.429, 18.358, 17.743], [3.512, 16.319, 17.745], [-0.54, 20.229, 17.957], [-0.571, 18.216, 19.56], [1.432, 16.336, 19.437], [3.421, 14.431, 19.601], [-2.65, 16.431, 19.585], [-0.572, 14.432, 19.601], [1.425, 12.511, 19.473], [-4.653, 14.43, 19.638], [-2.654, 12.434, 19.584], [-0.579, 10.651, 19.552], [-0.603, 16.362, 21.369], [1.419, 14.431, 21.369], [-2.624, 18.293, 21.369], [-2.624, 14.431, 21.369], [-0.603, 12.499, 21.369], [-4.646, 16.362, 21.369], [1.419, 18.293, 21.369], [3.44, 16.362, 21.369], [-0.603, 20.225, 21.369], [-0.603, 18.293, 23.263], [1.419, 16.362, 23.263], [3.44, 14.43, 23.263], [-2.624, 16.362, 23.263], [-0.603, 14.43, 23.263], [1.419, 12.499, 23.263], [-4.646, 14.43, 23.263], [-2.624, 12.499, 23.263], [-0.603, 10.568, 23.263]]}, "structure_relaxed_by_DFT": {"cell_angstrom": [[6.065, 5.794, 0.0], [-6.065, 5.794, 0.0], [0.0, 0.0, 28.763]], "elements": ["O", "O", "O", "O", "O", "O", "O", "O", "Ga", "Ga", "Ga", "Ga", "Ga", "Ga", "Ga", "Ga", "O", "O", "O", "O", "O", "O", "O", "O", "Ga", "Ga", "Ga", "Ga", "Ga", "Ga", "Ga", "Ga", "O", "O", "O", "O", "O", "O", "O", "O", "O", "O", "O", "O", "O", "O", "O", "O", "Ga", "Ga", "Ga", "Ga", "Ga", "Ga", "Ga", "Ga", "O", "O", "O", "O", "O", "O", "O", "O", "Ga", "Ga", "Ga", "Ga", "Ga", "Ga", "Ga", "Ga", "O", "O", "O", "O", "O", "O", "O", "O", "Rh", "Rh", "Rh", "Rh", "Rh", "Rh", "Rh", "Rh", "Rh", "Rh", "Rh", "Rh", "Rh", "Rh", "Rh", "Rh", "Rh", "Rh", "Rh", "Rh", "Rh", "Rh", "Rh", "Rh", "Rh", "Rh", "Rh", "Rh", "Rh", "Rh", "Rh", "Rh", "Rh", "Rh", "Rh", "Rh"], "positions_angstrom": [[3.031, 5.622, 5.5], [-0.001, 5.622, 5.5], [-0.001, 11.416, 5.5], [-3.034, 5.622, 5.5], [3.034, 3.113, 5.521], [0.002, 3.113, 5.521], [0.002, 8.907, 5.521], [-3.031, 3.113, 5.521], [4.548, 4.37, 5.765], [1.515, 4.37, 5.765], [-4.549, 4.37, 5.765], [-1.517, 4.37, 5.765], [-3.031, 7.26, 6.404], [0.001, 1.465, 6.404], [0.001, 7.26, 6.404], [3.033, 7.26, 6.404], [-1.515, 7.25, 7.475], [1.517, 1.456, 7.475], [1.517, 7.25, 7.475], [-1.515, 1.456, 7.475], [4.549, 4.403, 7.658], [1.517, 4.403, 7.658], [-4.548, 4.403, 7.658], [-1.515, 4.403, 7.658], [3.033, 4.366, 8.669], [0.001, 4.366, 8.669], [0.001, 10.16, 8.669], [-3.032, 4.366, 8.669], [-1.516, 7.35, 9.451], [1.516, 1.556, 9.451], [1.516, 7.35, 9.451], [-1.516, 1.556, 9.451], [-3.032, 8.558, 9.529], [0.0, 2.764, 9.529], [0.0, 8.558, 9.529], [3.032, 8.558, 9.529], [-3.032, 5.952, 9.618], [0.0, 0.158, 9.618], [0.0, 5.952, 9.618], [3.032, 5.952, 9.618], [-1.507, 7.122, 11.446], [-4.553, 7.108, 11.444], [1.515, 7.147, 11.473], [4.537, 7.127, 11.451], [4.558, 4.52, 11.519], [1.511, 4.536, 11.521], [-4.551, 4.492, 11.561], [-1.529, 4.513, 11.527], [3.035, 5.737, 11.604], [-0.009, 5.734, 11.605], [0.004, 11.515, 11.608], [-3.04, 5.716, 11.608], [-1.48, 8.714, 12.407], [1.503, 2.923, 12.381], [1.514, 8.708, 12.509], [-1.554, 2.918, 12.43], [-3.025, 8.68, 13.379], [-0.014, 2.886, 13.414], [-0.02, 8.695, 13.545], [3.041, 8.695, 13.557], [-3.037, 5.808, 13.538], [-0.003, 0.018, 13.54], [-0.018, 5.877, 13.529], [3.042, 5.883, 13.526], [-1.524, 5.832, 14.571], [-4.552, 5.829, 14.574], [1.512, 5.823, 14.54], [4.548, 5.824, 14.569], [3.0, 2.927, 15.283], [0.03, 2.929, 15.338], [-0.044, 8.711, 15.509], [-3.011, 2.915, 15.52], [-1.639, 10.039, 15.53], [1.528, 4.192, 15.358], [1.5, 10.04, 15.54], [-1.416, 4.252, 15.54], [-1.652, 7.394, 15.559], [1.531, 1.649, 15.454], [1.499, 7.372, 15.557], [-1.398, 1.588, 15.57], [-0.679, 16.326, 17.675], [1.384, 14.416, 17.673], [-2.54, 18.3, 17.706], [-2.668, 14.436, 17.95], [-0.683, 12.524, 17.689], [-4.631, 16.302, 17.692], [1.434, 18.363, 17.686], [3.522, 16.332, 17.682], [-0.525, 20.227, 17.928], [-0.552, 18.2, 19.5], [1.439, 16.333, 19.398], [3.409, 14.43, 19.522], [-2.651, 16.448, 19.522], [-0.546, 14.431, 19.535], [1.433, 12.511, 19.428], [-4.644, 14.431, 19.588], [-2.656, 12.411, 19.518], [-0.561, 10.657, 19.498], [-0.595, 16.36, 21.314], [1.427, 14.428, 21.314], [-2.616, 18.291, 21.314], [-2.616, 14.428, 21.314], [-0.595, 12.497, 21.314], [-4.638, 16.36, 21.314], [1.427, 18.291, 21.314], [3.448, 16.36, 21.314], [-0.595, 20.223, 21.314], [-0.595, 18.291, 23.209], [1.427, 16.36, 23.209], [3.448, 14.428, 23.209], [-2.616, 16.36, 23.209], [-0.595, 14.428, 23.209], [1.427, 12.497, 23.209], [-4.638, 14.428, 23.209], [-2.616, 12.497, 23.209], [-0.595, 10.566, 23.209]]}, "run_times": ["search of a film's placings with PET-MAD (116 atoms): 119 s on 16 vCPUs (AMD EPYC).", "r²SCAN+rVV10 relaxation of a slab, 5 runs (36 to 116 atoms): 25 to 277 s each on 16 vCPUs (AMD EPYC, Intel Xeon).", "r²SCAN+rVV10 levels of a slab (116 atoms): 64 s on 16 vCPUs (AMD EPYC)."]}